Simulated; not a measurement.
{"formula": "RbLi2Sb", "space_group": "Pmmn", "property": "band gap", "method": {"name": "HSE06, without phonons or spin–orbit coupling, but for the values that name the coupling", "program": "dft", "known_error": "In our tests on 150 semiconductors to which it gave 1 to 4 eV, HSE06 missed the measured gap by 0.3 eV on average, and was up to about 1 eV too narrow in ionic ones."}, "notes": ["The change that spin–orbit coupling makes to the gap is from HSE06 made self-consistent with it.", "In our tests on 16 gaps under 4 eV, HSE06 with the coupling was 0.2 eV narrower than measured on average, and it can be 1 eV narrower in an ionic crystal."], "values": {"band_gap_eV": 1.41, "gap_type": "direct", "valence_top_at": "Γ", "conduction_bottom_at": "Γ", "least_direct_gap_eV": 1.41, "band_gap_with_spin_orbit_eV": 1.35, "least_direct_gap_with_spin_orbit_eV": 1.35}, "structure": {"origin_choice": 2, "cell": {"a": 4.773, "b": 7.313, "c": 6.666}, "sites": [["Rb", "2a", 0.25, 0.25, 0.1074], ["Li", "4e", 0.25, 0.0587, 0.5922], ["Sb", "2b", 0.25, 0.75, 0.3447]], "relaxed_in": "r²SCAN+rVV10", "starting_structure": "a calculated one, made by putting other elements into a structure from the Materials Project or the Crystallography Open Database and relaxing it with the learned potential PET-OMat"}, "ground_state": {"method": "r²SCAN+rVV10", "program": "dft", "energy_above_hull_meV_per_atom": 0, "band_gap_eV": 1.22, "band_gap_with_spin_orbit_eV": 1.17, "magnetic_order": "none"}, "run_times": {"this_property": ["HSE06 single point, 2 runs (8 atoms): 8 s (16 k-points) and 11 s (64 k-points) on 16 vCPUs.", "HSE06+SOC single point (8 atoms, 16 k-points): 31 s on 16 vCPUs (AMD EPYC).", "Together these used 13 vCPU-minutes."]}}